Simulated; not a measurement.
{"material": "amorphous SiO₂/largely crystalline HfO₂ with an oxide layer of 50% Cs and 50% Tl", "family": "dipole layers between amorphous silica and largely crystalline hafnia", "design": {"dopant": "Tl", "codopant": "Cs", "share": 50}, "added_cations_1e14_per_cm2": {"Cs": 3.63, "Tl": 3.63}, "method": "Learned potentials made this structure. NEP89 quenched the two films, and PET-MAD relaxed them, and then, with every mass set to 25 u, melted the middle of the stack at 5000 K, held it at 3200 K for 4.5 ps, cooled it to 1400 K in 9 ps and then to 100 K, and relaxed it. r²SCAN at 500 eV (PAW, Γ point, dipole correction) then relaxed it for up to 12 steps, towards 0.12 eV/Å. Atoms tagged 0 stayed where the potentials put them, and those tagged 2 moved as one body. The undoped stacks' and crystalline oxides' values were calculated beforehand in the DFT code, with the same PAW files. A threshold shift is the vacuum step of a blank, which is the same stack with a layer of HfO₂, less this stack's.", "check_against_measurements": "This method missed its check: for six elements, differences between mean shifts were 0.32 V off, where 0.25 was allowed and predicting no change gives 0.44. That supports a large change's direction, and not its size. The other quantities are unchecked. No measured shift was compared for Cs. No measured shift was compared for Tl.", "limits": "There is no silicon channel, gate metal or fixed charge, and the layer was put at the interface by hand. The potentials have no explicit long-range electrostatics. PET-MAD's energies favour large dipoles more than r²SCAN's do, so it probably exaggerates differences between layers. The slab's free faces can set its gap. The melt's height is fixed by an assumed volume for each oxide, which the added thickness mostly repeats.", "note": "This is one small glass. Its step scatters from glass to glass by 0.6 to 1.2 V, depending on the layer, so only the mean of many is a prediction. A state's shares are as the DFT code divides it among the atoms, and another division would give other shares.", "zero_of_the_shifts": "The blank only adds HfO₂ to HfO₂, which should shift nothing, yet its vacuum step lies 0.26 ± 0.05 V from that of the stack with no layer, for an unknown cause. So the zero of these shifts is unsure by about that much, and those from the blank were mostly more negative than the measured ones.", "threshold_shift_of_all_cells_V": {"mean": -1.722, "standard_error": 0.103, "cells": 122, "mean_from_the_stack_with_no_layer": -1.457}, "r2SCAN": {"vacuum_step_hafnia_less_silica_eV": 1.4, "slab_gap_eV": 2.976, "highest_filled_state_shares": {"O": 0.76, "Si": 0.0, "Hf": 0.05, "Tl": 0.19, "Cs": 0.0}, "lowest_empty_state_shares": {"O": 0.3, "Si": 0.04, "Hf": 0.02, "Tl": 0.52, "Cs": 0.12}, "threshold_shift_V": -1.854, "largest_force_left_eV_per_angstrom": 0.106, "dopants": {"Cs": {"effective_coordination_number": 5.57, "oxygen_bond_angstrom": 3.043, "share_of_its_oxygens_on_Si": 0.73, "share_of_its_oxygens_on_Hf": 0.27}, "Tl": {"effective_coordination_number": 3.41, "oxygen_bond_angstrom": 2.576, "share_of_its_oxygens_on_Si": 0.29, "share_of_its_oxygens_on_Hf": 0.79}}, "Si_O_Si_bridges": 46, "oxygens_on_one_Si": 4, "O_O_bonds": 0}, "structure_from_the_learned_potentials": {"cell_angstrom": [10.5, 10.5, 30.0], "elements": "O O Si Si Si O O O Si O O Si O O Si O Si O Si Si O O O O O Si O Si O O O O Si O Si Si O O Si O O O O Si O O O O O O Si O O Si O O O O O O Si O Si O Si Si O O O Si Si O O O O O O O Hf O O Hf O Hf O Hf Hf O Hf O Hf Hf O O Hf O O O Hf O O O O O O Hf O O Hf O O Hf O O Hf O Hf O Hf O Hf Hf Hf O Hf O Hf O O O Hf O O O O O O O O O Hf O O Hf Tl O Cs O Cs Cs O Tl Tl Tl Cs O", "tags": "111000111001100110111010000111100000001000100111101011110011111010111000221111211121221112211211222122211221112111112111122122111212121122111112111111111111", "positions_angstrom": [[5.151, 8.905, 10.681], [9.265, 0.765, 10.807], [0.73, 6.191, 11.033], [5.177, 0.056, 6.946], [10.236, 8.836, 7.331], [8.065, 0.122, 8.645], [7.229, 3.525, 15.018], [2.13, 9.406, 10.051], [6.406, 0.477, 12.682], [1.141, 4.42, 7.725], [4.697, 5.555, 5.765], [1.316, 0.832, 12.468], [7.986, 0.266, 13.079], [2.021, 5.082, 5.36], [1.091, 3.98, 6.159], [1.821, 7.211, 11.681], [4.814, 8.593, 12.255], [6.965, 6.523, 6.908], [9.022, 10.0, 9.783], [4.792, 4.462, 9.565], [1.012, 6.28, 9.434], [5.476, 10.496, 8.509], [8.089, 6.685, 9.327], [4.266, 1.364, 6.546], [8.49, 2.088, 6.916], [3.159, 6.142, 5.891], [2.283, 10.496, 5.575], [5.211, 10.443, 10.079], [0.697, 4.74, 11.649], [1.474, 1.315, 10.854], [5.366, 5.7, 10.524], [9.384, 10.019, 6.536], [2.674, 8.983, 6.089], [4.204, 9.258, 6.666], [2.622, 1.268, 6.559], [8.585, 3.684, 6.572], [8.774, 4.814, 7.752], [2.877, 6.382, 7.478], [2.347, 0.521, 9.719], [6.706, 0.15, 6.339], [2.934, 7.616, 5.207], [1.292, 8.655, 6.92], [0.873, 9.728, 12.324], [8.154, 0.487, 7.067], [1.854, 2.555, 5.98], [8.23, 8.916, 10.68], [3.175, 4.735, 9.449], [5.691, 9.621, 13.174], [5.132, 3.11, 10.231], [9.471, 7.399, 7.139], [6.889, 3.219, 13.503], [7.084, 4.106, 5.981], [7.449, 6.661, 11.884], [8.986, 1.295, 12.334], [6.325, 0.632, 11.061], [5.091, 7.059, 12.722], [10.009, 3.853, 5.726], [5.543, 4.683, 8.129], [3.304, 9.019, 12.506], [9.856, 7.006, 11.318], [8.402, 7.315, 10.765], [6.233, 4.555, 12.807], [1.993, 8.806, 11.582], [2.164, 1.002, 8.118], [6.002, 5.935, 11.965], [2.068, 5.464, 8.541], [10.408, 1.55, 13.008], [3.844, 0.748, 10.264], [5.925, 1.886, 13.352], [8.352, 6.4, 7.771], [6.032, 5.204, 6.655], [10.206, 9.215, 8.912], [9.471, 3.293, 23.149], [1.965, 10.153, 22.53], [7.295, 1.764, 17.515], [6.224, 6.007, 16.635], [2.31, 6.324, 18.759], [10.078, 6.758, 19.03], [3.408, 8.554, 22.978], [9.631, 10.424, 19.064], [7.834, 4.475, 21.243], [8.91, 8.46, 19.428], [10.05, 8.637, 24.793], [6.06, 3.722, 22.02], [1.996, 1.558, 24.455], [3.177, 1.517, 22.792], [1.083, 3.399, 20.562], [5.1, 5.682, 21.975], [6.913, 4.103, 17.0], [4.225, 3.335, 22.944], [8.782, 1.374, 22.944], [0.671, 0.003, 20.755], [4.331, 8.508, 17.672], [6.906, 4.709, 23.689], [6.16, 10.33, 21.719], [7.707, 8.622, 17.724], [9.862, 6.987, 22.907], [7.308, 7.7, 24.72], [6.033, 6.573, 23.768], [5.077, 6.289, 19.298], [9.976, 10.128, 22.653], [1.6, 3.509, 22.655], [2.077, 8.605, 24.608], [10.013, 3.284, 19.109], [4.891, 3.461, 20.345], [0.722, 6.88, 24.368], [1.819, 6.769, 22.67], [1.972, 1.645, 21.065], [6.041, 7.464, 17.915], [3.125, 8.218, 20.953], [1.988, 4.984, 24.678], [3.863, 9.737, 19.344], [4.565, 0.688, 18.049], [2.177, 3.475, 18.866], [5.597, 2.032, 19.061], [9.758, 1.627, 21.067], [8.815, 5.197, 22.909], [2.588, 4.999, 20.922], [6.07, 7.179, 20.876], [4.573, 0.736, 20.685], [1.304, 6.81, 20.476], [3.119, 5.13, 22.969], [0.608, 3.342, 24.349], [5.679, 8.916, 19.944], [8.478, 8.496, 23.315], [9.992, 1.376, 24.636], [3.742, 4.734, 19.16], [10.4, 5.144, 20.984], [0.221, 8.529, 20.622], [7.475, 10.29, 23.312], [8.82, 5.041, 19.46], [10.012, 5.167, 24.689], [1.94, 10.138, 19.183], [5.492, 8.345, 22.531], [7.508, 6.796, 22.34], [7.891, 8.936, 21.144], [4.037, 6.72, 24.03], [4.403, 10.478, 23.216], [8.666, 4.984, 17.358], [7.079, 0.98, 20.097], [8.654, 1.696, 19.123], [6.821, 1.941, 22.43], [7.315, 3.597, 19.008], [0.784, 10.226, 24.242], [2.159, 7.886, 16.938], [2.413, 1.234, 13.486], [7.81, 3.156, 9.792], [4.958, 3.651, 17.755], [3.337, 3.622, 12.452], [8.502, 7.484, 15.011], [7.539, 6.762, 19.498], [10.322, 4.193, 13.697], [6.303, 10.498, 16.292], [0.672, 4.815, 17.134], [2.183, 1.361, 16.543], [8.228, 2.769, 12.572]]}, "structure_after_r2SCAN": {"cell_angstrom": [10.5, 10.5, 30.0], "elements": "O O Si Si Si O O O Si O O Si O O Si O Si O Si Si O O O O O Si O Si O O O O Si O Si Si O O Si O O O O Si O O O O O O Si O O Si O O O O O O Si O Si O Si Si O O O Si Si O O O O O O O Hf O O Hf O Hf O Hf Hf O Hf O Hf Hf O O Hf O O O Hf O O O O O O Hf O O Hf O O Hf O O Hf O Hf O Hf O Hf Hf Hf O Hf O Hf O O O Hf O O O O O O O O O Hf O O Hf Tl O Cs O Cs Cs O Tl Tl Tl Cs O", "tags": "111000111001100110111010000111100000001000100111101011110011111010111000221111211121221112211211222122211221112111112111122122111212121122111112111111111111", "positions_angstrom": [[5.199, 8.944, 10.687], [9.336, 0.78, 10.745], [0.743, 6.202, 11.08], [5.177, 0.056, 6.946], [10.236, 8.836, 7.331], [8.065, 0.122, 8.645], [7.671, 3.67, 14.805], [2.173, 9.408, 10.028], [6.467, 0.539, 12.69], [1.141, 4.42, 7.725], [4.697, 5.555, 5.765], [1.365, 0.852, 12.43], [8.056, 0.289, 12.993], [2.021, 5.082, 5.36], [1.091, 3.98, 6.159], [1.869, 7.224, 11.67], [4.873, 8.644, 12.268], [6.965, 6.523, 6.908], [9.034, 10.007, 9.775], [4.797, 4.489, 9.578], [1.018, 6.242, 9.464], [5.476, 10.496, 8.509], [8.105, 6.7, 9.318], [4.266, 1.364, 6.546], [8.49, 2.088, 6.916], [3.159, 6.142, 5.891], [2.283, 10.496, 5.575], [5.234, 10.479, 10.092], [0.671, 4.811, 11.795], [1.476, 1.325, 10.811], [5.366, 5.733, 10.52], [9.384, 10.019, 6.536], [2.674, 8.983, 6.089], [4.204, 9.258, 6.666], [2.622, 1.268, 6.559], [8.585, 3.684, 6.572], [8.774, 4.814, 7.752], [2.877, 6.382, 7.478], [2.367, 0.525, 9.714], [6.706, 0.15, 6.339], [2.934, 7.616, 5.207], [1.292, 8.655, 6.92], [0.935, 9.741, 12.304], [8.154, 0.487, 7.067], [1.854, 2.555, 5.98], [8.218, 8.941, 10.659], [3.185, 4.735, 9.433], [5.711, 9.707, 13.177], [5.133, 3.135, 10.243], [9.471, 7.399, 7.139], [7.054, 3.288, 13.404], [7.084, 4.106, 5.981], [7.49, 6.666, 11.849], [9.055, 1.321, 12.264], [6.332, 0.696, 11.065], [5.143, 7.103, 12.714], [10.009, 3.853, 5.726], [5.543, 4.683, 8.129], [3.351, 9.04, 12.487], [9.904, 7.102, 11.278], [8.433, 7.345, 10.754], [6.269, 4.572, 12.756], [2.047, 8.812, 11.563], [2.164, 1.002, 8.118], [6.039, 5.972, 11.955], [2.068, 5.464, 8.541], [10.458, 1.526, 12.985], [3.86, 0.773, 10.248], [6.06, 1.966, 13.388], [8.352, 6.4, 7.771], [6.032, 5.204, 6.655], [10.206, 9.215, 8.912], [10.338, 3.56, 22.854], [2.832, 10.421, 22.235], [8.146, 2.044, 17.248], [7.044, 6.303, 16.362], [3.138, 6.614, 18.483], [10.922, 7.005, 18.702], [4.275, 8.821, 22.683], [10.474, 10.692, 18.774], [8.689, 4.75, 20.939], [9.754, 8.72, 19.138], [10.917, 8.905, 24.498], [6.928, 3.99, 21.746], [2.863, 1.826, 24.16], [4.044, 1.784, 22.497], [1.908, 3.663, 20.28], [5.962, 5.949, 21.687], [7.668, 4.388, 16.767], [5.092, 3.603, 22.65], [9.65, 1.642, 22.649], [1.523, 0.265, 20.475], [5.123, 8.786, 17.391], [7.774, 4.977, 23.394], [7.028, 10.597, 21.444], [8.534, 8.914, 17.442], [10.729, 7.255, 22.612], [8.176, 7.968, 24.425], [6.9, 6.841, 23.473], [5.925, 6.546, 19.004], [10.843, 10.396, 22.358], [2.468, 3.777, 22.36], [2.944, 8.872, 24.314], [10.832, 3.559, 18.821], [5.726, 3.724, 20.076], [1.59, 7.147, 24.073], [2.686, 7.036, 22.375], [2.822, 1.911, 20.741], [6.84, 7.768, 17.639], [3.988, 8.499, 20.66], [2.856, 5.252, 24.383], [4.714, 9.994, 19.079], [5.403, 0.954, 17.78], [2.971, 3.806, 18.556], [6.427, 2.289, 18.806], [10.626, 1.898, 20.771], [9.683, 5.464, 22.614], [3.439, 5.266, 20.635], [6.931, 7.433, 20.589], [5.422, 0.998, 20.409], [2.142, 7.073, 20.213], [3.987, 5.397, 22.674], [1.475, 3.609, 24.054], [6.531, 9.155, 19.624], [9.346, 8.764, 23.02], [10.859, 1.644, 24.342], [4.588, 5.013, 18.902], [11.241, 5.42, 20.69], [1.066, 8.784, 20.322], [8.343, 10.558, 23.018], [9.65, 5.3, 19.148], [10.879, 5.435, 24.395], [2.776, 10.351, 18.869], [6.36, 8.612, 22.236], [8.374, 7.07, 22.044], [8.748, 9.214, 20.842], [4.905, 6.988, 23.735], [5.271, 10.745, 22.921], [9.483, 5.197, 17.015], [7.924, 1.244, 19.809], [9.5, 1.952, 18.843], [7.687, 2.21, 22.135], [8.104, 3.891, 18.73], [1.651, 10.494, 23.948], [2.816, 8.395, 16.84], [2.507, 1.276, 13.385], [7.781, 3.136, 9.738], [5.742, 3.906, 17.488], [3.351, 3.729, 12.514], [9.528, 7.669, 14.958], [8.387, 7.04, 19.187], [10.476, 4.017, 14.021], [7.17, 10.737, 16.088], [1.626, 5.232, 16.916], [3.029, 1.709, 16.374], [8.309, 2.79, 12.409]]}, "run_times": ["melt and quench of 2 cells with the learned potential PET-MAD, 64 runs (156 atoms): 1,880 to 4,487 s each on 4 vCPUs (AMD EPYC, Intel Xeon).", "r²SCAN relaxation, 124 runs (156 atoms): 123 to 1,184 s each on 16 vCPUs (AMD EPYC, Intel Xeon).", "HSE06 single point, 4 runs (156 atoms): 455 to 1,571 s each on 16 vCPUs (AMD EPYC, Intel Xeon)."]}